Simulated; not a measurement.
{"formula": "GeS", "space_group": "Cmcm", "property": "electric field gradients and quadrupole couplings", "method": {"name": "r²SCAN+rVV10", "program": "dft", "known_error": "In our tests on 74 crystals, 83 quadrupole couplings of various elements lay typically 10% from the measured ones, and within 25% four times in five, though small ones can be far off."}, "notes": ["The gradients are for atoms at rest. Vzz is the tensor's principal value of largest size. A coupling is the size of eQVzz/h, for the isotope's tabulated quadrupole moment Q (Stone, IAEA, INDC(NDS)-0833, 2021)."], "caution": "The crystal's structure or ground state is in some doubt; see the notes after the results.", "values": {"sites": {"Ge": {"Vzz_1e21_V_per_m2": -12.5, "asymmetry": 0.02, "isotope": "73Ge", "quadrupole_coupling_size_MHz": 59.1, "highest_NQR_line_MHz": 9.85}, "S": {"Vzz_1e21_V_per_m2": -0.098, "asymmetry": 0.66, "Vzz_axis": "along c", "isotope": "33S", "quadrupole_coupling_size_MHz": 0.164, "highest_NQR_line_MHz": 0.088}}}, "structure": {"cell": {"a": 3.854, "b": 10.839, "c": 3.841}, "sites": [["Ge", "4c", 0, 0.1351, 0.25], ["S", "4c", 0, 0.3523, 0.25]], "relaxed_in": "r²SCAN+rVV10", "starting_structure": "a calculated one from the Alexandria database"}, "ground_state": {"method": "r²SCAN+rVV10", "program": "dft", "energy_above_hull_meV_per_atom": 88, "magnetic_order": "none"}, "notes_on_the_results": {"notes": ["By Löwdin's projections, S's p orbital along the axis of Vzz holds 1.51 electrons, and the two across it 1.48 each on average. These counts move charge from anions to cations, so they compare only between sites with like neighbours, and to about 0.03 electron. In our tests an imbalance of under 0.2 electron followed the gradient poorly.", "The remaining notes are on the crystal's structure and ground state.", "Another structure of this formula, a measured one (COD 2107064) in space group Pnma, lies 68 meV per atom below the crystal.", "At its size, the gap in r²SCAN+rVV10 is typically 20 to 40% too narrow, by our tests, and can be under half the real one."]}, "run_times": {"this_property": ["r²SCAN+rVV10 single point with electric field gradients (4 atoms, 480 k-points): 3 s on 4 vCPUs (AMD EPYC).", "r²SCAN+rVV10 single point (4 atoms, 480 k-points): 5 s on 4 vCPUs (AMD EPYC).", "Together these used 32 vCPU-seconds."]}}